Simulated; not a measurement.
{"formula": "YMgNi2Ga2", "space_group": "P-3m1", "property": "relaxed structure and formation energy", "method": {"name": "r²SCAN", "program": "dft", "known_error": "On alloys and other crystals with few anions or none in our tests, it missed measured formation enthalpies by 0.05 eV per atom and volumes by 1.5% on average. Its competing phases and elements may have used any of our builds. Put on one zero, their energies agreed within 0.13 meV per atom in nine of ten, but about one magnetic run in fifty ended in another state."}, "notes": ["A learned potential took the relaxation's first steps, and DFT finished it. No distortion of lower symmetry was looked for, except any that an order of spins or orbitals brings, so the crystal may be unstable against one.", "The hull is built from a list of measured and predicted phases of these elements, in the same method. Most of those were relaxed by a learned potential and then loosely by DFT, which in a few left the potential's cell as it was.", "In our tests the cohesive energies of 22 transition metals missed by 0.4 eV per atom on average, and a compound carries its elements' errors in proportion.", "The states at the Fermi level are averaged over about 0.1 eV.", "Our list of phases has no other structure of this formula, so none was compared."], "structure": {"cell": {"a": 4.163, "c": 6.638}, "sites": [["Y", "1a", 0, 0, 0], ["Mg", "1b", 0, 0, 0.5], ["Ni", "2d", "1/3", "2/3", 0.3213], ["Ga", "2d", "1/3", "2/3", 0.71]], "relaxed_in": "r²SCAN", "before_relaxation": {"source": "a calculated one from the Alexandria database", "space_group": "P-3m1", "cell": {"a": 4.227, "c": 6.561}, "sites": [["Y", "1a", 0, 0, 0], ["Mg", "1b", 0, 0, 0.5], ["Ni", "2d", "1/3", "2/3", 0.3048], ["Ga", "2d", "1/3", "2/3", 0.7115]]}}, "values": {"formation_energy_eV_per_atom": -0.503, "energy_above_hull_meV_per_atom": 37, "cohesive_energy_eV_per_atom": 3.97, "band_gap_eV": 0.0, "states_at_fermi_level_per_eV_per_atom": 0.62, "unenhanced_sommerfeld_coefficient_mJ_per_K2_per_mol_of_atoms": 1.47, "density_g_per_cm3": 6.17, "volume_Å3_per_atom": 16.6, "magnetic_order": "none", "dimensions_of_bonding": 3, "is_polar": false, "nearest_neighbours_Å": {"Ni–Ga": 2.41, "Mg–Ni": 2.68, "Y–Ga": 3.08}, "neighbours": {"Y": "6 Ga at 3.08 Å, 6 Ni at 3.21 Å and 2 Mg at 3.32 Å", "Mg": "6 Ni at 2.68 Å, 6 Ga at 2.78 Å and 2 Y at 3.32 Å", "Ni": "4 Ga (3 at 2.41 and 1 at 2.58 Å), 3 Mg at 2.68 Å and 3 Y at 3.21 Å", "Ga": "4 Ni (3 at 2.41 and 1 at 2.58 Å), 3 Mg at 2.78 Å and 3 Y at 3.08 Å"}, "shortest_distances_of_other_pairs_Å": {"Ni–Ni": 3.38, "Ga–Ga": 3.68}, "lowest_mixture_of_other_formulas": [{"formula": "YNiGa2", "space_group": "Cmmm", "share_of_atoms": 0.4, "formation_energy_eV_per_atom": -0.708, "structure_is_by_analogy": true}, {"formula": "Mg3Ni2Ga", "space_group": "Fd-3m", "share_of_atoms": 0.2, "formation_energy_eV_per_atom": -0.298}, {"formula": "Mg2Ni3Ga", "space_group": "R-3m", "share_of_atoms": 0.2, "formation_energy_eV_per_atom": -0.326, "structure_is_from": "OQMD"}, {"formula": "YNiGa", "space_group": "Pnma", "share_of_atoms": 0.2, "formation_energy_eV_per_atom": -0.658, "structure_is_from": "the Materials Project"}], "energy_above_that_mixture_meV_per_atom": 37}, "notes_on_the_results": {"notes": ["The formation energy is relative to hcp Y (ferromagnetic in r²SCAN, unlike the real metal; the moments lower that metal by about 40 meV per Y atom), hcp Mg, ferromagnetic fcc Ni and α-Ga.", "The YNiGa₂ in the mixture lies 14 meV per atom below a measured form, which is in space group Cmcm (COD 1523101).", "No lower state came from starting with parallel or opposed spins."]}, "run_times": {"relaxation_and_ground_state": ["The learned potential PET-OMat, first guess at the structure, which DFT may not use (6 atoms): 8 s on 4 vCPUs (AMD EPYC).", "r²SCAN single point, 11 runs: from 8 s (6 atoms, 450 k-points, light settings) to 24 s (12 atoms, 225 k-points, spin-polarised, light settings) on 4 vCPUs (AMD EPYC), summing to 2.6 min.", "r²SCAN single point, 2 runs (12 atoms, 288 k-points, spin-polarised, light settings): 18 to 20 s each on 16 vCPUs (AMD EPYC).", "r²SCAN relaxation (6 atoms, 450 k-points, 6 steps): 18 s on 4 vCPUs (AMD EPYC).", "r²SCAN single point with band energies (6 atoms, 450 k-points, bands at 258 k-points): 20 s on 4 vCPUs (AMD EPYC).", "Together these used 23 vCPU-minutes."]}}